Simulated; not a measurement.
{"formula": "SnSO4", "space_group": "Pnma", "property": "refractive index and optical absorption", "method": {"name": "r²SCAN+rVV10 by independent particles, moved to HSE06's gap, without excitons, local fields, phonons or spin–orbit coupling", "program": "dft", "known_error": "In our tests on 54 crystals with direct gaps over 1.2 eV, it missed the refractive index measured below the gap by 3% on average, while Abbe numbers were about a quarter too high, and absorption near the edge was often only half the measured."}, "notes": ["Local fields would lower the index and the absorption most for light polarised perpendicular to its layers. In our tests on four layered semiconductors, that index less the one within the layers was 0.2 to 0.6 too high, so a large birefringence may be half the real one, and a small one many times too small or of the wrong sign.", "Coordinates of k are in the reciprocal axes of the conventional cell.", "The remaining notes are on the crystal's structure and ground state.", "The gap in r²SCAN+rVV10 is typically 20 to 30% too narrow, by our tests."], "values": {"refractive_index_at_long_wavelengths": 1.86, "electronic_permittivity": 3.46, "refractive_index_at_589_nm": 1.89, "refractive_index_at_589_nm_by_polarisation": {"along a": 1.9, "along b": 1.91, "along c": 1.88}, "birefringence_at_long_wavelengths": 0.033, "birefringence_at_589_nm": 0.038, "abbe_number": 35, "onset_of_direct_absorption_at_1_per_μm_eV": 5.51, "onset_above_band_gap_eV": 0.24, "onset_of_direct_absorption_at_10_per_μm_eV": 5.83, "direct_absorption_at_589_nm_per_μm": 0, "efficiency_of_an_ideal_solar_cell_0.5_μm_thick_by_direct_absorption_percent": 0.0}, "structure": {"cell": {"a": 8.75, "b": 5.339, "c": 7.093}, "sites": [["Sn", "4c", 0.2153, 0.25, 0.2167], ["S", "4c", 0.0775, 0.25, 0.6767], ["O", "4c", 0.2014, 0.25, 0.5317], ["O", "4c", 0.4244, 0.25, 0.9037], ["O", "8d", 0.1002, 0.0229, 0.7964]], "relaxed_in": "r²SCAN+rVV10", "starting_structure": "a measured one from the Crystallography Open Database"}, "ground_state": {"method": "r²SCAN+rVV10", "program": "dft", "energy_above_hull_meV_per_atom": 54, "magnetic_order": "none"}, "notes_on_the_results": {"notes": ["Every transition is moved up by 0.80 eV, which makes the least direct gap 5.41 eV, as in HSE06. The band gap in HSE06 is 5.27 eV, and without phonons nothing is absorbed between the two.", "The transition across r²SCAN+rVV10's least direct gap, at the zone-boundary point k = (0, 0.5, 0.5), is forbidden or nearly so: its Kane energy 2|p|²/m is under 0.01 eV. The first transition at that point whose mean Kane energy is 1 eV or more lies 0.38 eV higher.", "Some polarisation reaches 1 per μm at 5.49 eV, and at 5.77 eV all of them do, a spread of 0.29 eV. By axis, it is first reached at 5.49 eV along a, 5.77 eV along b and 5.75 eV along c.", "Up to 12 eV, the mean ε₂, smoothed, has peaks of 5.1 at 6.9 eV, 4.6 at 7.7 eV and 3.9 at 11.4 eV.", "The onsets share the error of HSE06's gap. In our tests on crystals other than halides to which it gave 4 to 6 eV, HSE06 missed 14 measured band gaps by 0.4 eV on average, nearly always too narrow, and 28 edges of absorption by as much, either way."]}, "run_times": {"this_property": ["HSE06 single point with band energies (24 atoms, 24 k-points, bands at 5 k-points): 30 s on 16 vCPUs (AMD EPYC).", "r²SCAN+rVV10 single point with independent-particle optics, 2 runs (24 atoms, 48 k-points): 43 s (1 k-point for the optics, 46 empty bands) and 12 min (72 empty bands) on 4 vCPUs (AMD EPYC).", "Together these used 58 vCPU-minutes."]}}